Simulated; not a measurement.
{"film": "amorphous In–Ga–Zn oxide (In:Ga:Zn = 2:1:3)", "defect": "one added H", "series": "Added H atoms in amorphous In–Ga–Zn oxide (In:Ga:Zn = 2:1:3), from site to site", "method": "Plane-wave PAW DFT in our DFT code, at the one k-point (¼, ¼, ¼) and at the film's own fixed lattice. r²SCAN found the structures, with the middle of a smooth cutoff at 330 eV in the searches and then at 540 eV. HSE06, DD-PBE0 and HISS are single points at those structures, at 510 eV. DD-PBE0 has 1/ε∞ = 0.26 of exact exchange, by the film's calculated ε∞, and HISS is a double range-separated hybrid. An even number of electrons was relaxed without spin, and then tested for a lower magnetic state in r²SCAN, but in the hybrids only at saddles with a narrow gap. \"HSE06, relaxed\" is no single point, but has each structure converged again in HSE06. At each charge DFT relaxed starting structures about the site, and for a full shell that stayed there a learned potential proposed more. The lowest form at the site was taken, which needn't be the lowest in the cell. Where hops were searched, it then settled, step by step, into any lower minimum that it reaches with its electrons kept, either over less than 0.2 eV or, if that minimum is no hop away, by a way no higher than its lowest hop. Values are for the settled form unless they say otherwise. H was searched throughout one sphere, of radius 3.5 Å about an O, so its forms lie at different places. At +1 it's a hydroxyl. At −1 it was searched as H⁻ on metal, and separately as a hydroxyl beside two electrons that metals trap within 4.2 Å of the H, and a level takes the lower of those in each method unless it says otherwise. That second search mostly began by drawing two metals together as the O between them made way. It had no learned potential, hops or settling, so how fast its form arises is unknown, and charge 0 wasn't started from it. A hop moves an O or H by over 1.5 Å to another site, or changes what an H is bonded to. It keeps any trapped electrons at every minimum and saddle on its way, and in r²SCAN has a barrier back of at least 0.15 eV. Its barrier is r²SCAN's highest saddle over the start, with no zero-point energy or correction for images. Where it has several, those within 0.1 eV of that one were tested too, and some lower ones, as where its prefactor is large. Its rate adds the waiting time over any of them that lengthens the wait by a quarter or more in some method. An untested one may still be the slowest. A rate is along that one way, and counts no time in any minimum but the start. A hop's end may fall further. A single hop may be undone, so these aren't the activation energies of diffusion. Climbing-image nudged elastic bands (NEBs) ran towards the likeliest neighbouring minima. A saddle was sought at each hump, and any that converged was relaxed down both sides, until saddles, or NEBs with no hump, joined the two ends, or a few rounds had run. The lowest hops found are given, with each sort of end in turn. Rates are from harmonic transition-state theory with quantum modes and no thermal expansion, times Skodje and Truhlar's tunnelling factor for a parabolic barrier. A prefactor is one saddle's rate divided by exp(−barrier/kT), so it includes the zero-point energy, which the barrier leaves out. Every method's rate has r²SCAN's prefactor, in which any other mode within 15 cm⁻¹ of zero counts as 15. The modes are the whole cell's, at the lower cutoff. Structures and charges are r²SCAN's. In, Ga and Zn count as bonded to O within 2.65, 2.35 and 2.5 Å, and to H within 2.45, 2.2 and 2.25. A bond to O is broken or made if it passes that by 0.15 Å on both sides. Coordinates are in Å from the O, the vacant site, the H or the middle of two H.", "film's_making": "The film is modelled by 7 cubic, periodic and stoichiometric cells of 162 atoms, with no surface and no hydrogen of their own. A learned potential cooled each from a melt, at 10 K/ps from 1,900 to 700 K, at no pressure. 3 more of this film's cells were dropped for beginning to crystallise. r²SCAN relaxed the cells to zero pressure, though a cube keeps a shear stress of about 1 GPa, and aged them: it put a vacancy (neutral, and +2) or a proton at each O, or a hydride beside each metal atom, relaxed, undid that and relaxed again, and kept any form that was over 0.04 eV lower with no O–O or metal–metal bond. A wider search can still find lower ones. A sputtered or ALD film isn't made so, and its structure may differ.", "known_errors": "At 34 sites r²SCAN's search was repeated with twice the effort and another seed. Of their 50 lowest barriers, 37 stayed within 0.05 eV. The rest moved by a median of 24%, and three several-fold, mostly as the defect began in another form. At the full cutoff and with opposite finite differences, 12 hops' r²SCAN prefactors moved by 0.08 of a decade (root mean square; 20%), but the harmonic approximation itself wasn't tested. Converged again in cells eight times as large, in r²SCAN at the lower cutoff, 61 barriers moved by 0.10 eV (root mean square; 12% of their mean), and most where the defect rearranges the film widely. Nine more had saddles whose filled level lay over r²SCAN's conduction edge or within 0.3 eV of it, and at least four of those ionised. Even with their electrons kept at the defect, the nine fell by 25% on average (17% in HSE06 at those structures), and two by over 75%. At the same structures, 31 r²SCAN barriers differed in VASP by 0.05 eV (root mean square; 6%). Against the RPA at the same structures, 36 barriers of defects with H were on average 12% lower in r²SCAN, and 7 to 8% in HSE06 and DD-PBE0, while HISS's scattered by 12%. For 24 of bare vacancies, the root mean square difference was 5% in HSE06 and DD-PBE0, 10% in r²SCAN and 14% in HISS. ", "lab_check": "We found no measurement of single hops in a film, or of H⁻'s, so only H⁺'s long-range diffusion was tested. For H⁺ in crystalline In₂O₃, HSE06's diffusivity at 450 °C was 6 times the measured one, within our bar of 30 times, but its activation energy was 44% (0.21 eV) too high, which misses our bar of 25%. In amorphous InGaZnO₄, HSE06's diffusivity (a geometric mean of eight cells) was off from four measured ones by a factor of 12 (from the logarithms' root mean square), within the bar of 30, being about 12 times too low at 100 °C and 19 times too high at 400. Its activation energy was 54% (0.44 eV) over the slope through those four, which misses the bar of 25%, and the other methods' were 46 to 68% over. The search was widened after the first comparison, in which HSE06 had a factor of 14 and 61%. The four are from one study, by way of a later paper's figure, of films rich in H whose ratio we took to be 1:1:1, and don't lie on one line: deuterium's slope up to 200 °C is 0.89 eV, and H's from 300 °C is 1.29. In crystalline ZnO, where we set no bar as measured slopes disagree, HSE06's diffusivity at 300 °C was about 85 times two measured ones, which traps may lower. Models of films' anneals and transistors' drift that were built on like calculations have missed their tests against measurements.", "cell": {"atoms": "In24 Ga12 Zn36 O90", "side_Å": 12.69, "film's_density_g/cm³": 6.06}, "site": "cell 3, site 74, an O that was chosen at random, apart from its cell's others", "charges": [{"charge": "+1", "start": {"hydrogen_is": "a hydroxyl", "hydrogen": [{"nearest_O_Å": 0.972, "next_O_Å": 2.11, "between_those_O_Å": 3.04, "nearest_O's_metals": "Ga at 2.04 Å (5 O), Zn at 2.17 Å (6 O), In at 2.36 Å (5 O)", "Bader_charge_e": 0.58}]}, "search": "14 relaxations at neighbouring places, 25 NEBs and 32 saddles", "hops": [{"hop": "the proton moves to another O", "saddles_on_the_way": 1, "H_moves_Å": [2.22], "film's_change": {"furthest_move": "In by 0.40 Å", "bonds_made": "1 In–O"}, "saddle": {"its_unstable_mode_moves_most": "H", "hydrogen": [{"nearest_O_Å": 1.144, "next_O_Å": 1.36, "between_those_O_Å": 2.48, "nearest_O's_metals": "Ga at 1.84 Å (4 O), In at 2.22 Å (5 O)", "Bader_charge_e": 0.61}], "atoms_within_3.5_Å_of_the_moving_H_xyz": "H 0.00 0.00 0.00; O 0.20 -0.27 -1.09; O -0.08 0.00 1.36; In 1.28 -1.91 -0.07; Ga -1.26 0.28 -2.09; O -0.65 -2.64 0.46; Ga -0.73 1.76 2.00; O -2.72 -0.22 -1.04; O 0.01 2.87 0.56; Zn -2.06 -2.07 -0.71; Zn 1.47 -0.08 2.80; In -0.79 -1.90 2.40; O 2.88 -1.03 -1.07; Zn 3.17 0.70 -0.21; O -1.14 2.08 -2.38; O 2.31 2.29 -1.01; O 2.78 1.19 1.58; O 2.25 -1.93 1.75; O -2.53 1.27 1.95", "imaginary_wavenumber_cm⁻¹": 637}, "end": {"hydrogen_is": "a hydroxyl", "hydrogen": [{"nearest_O_Å": 0.995, "next_O_Å": 1.87, "between_those_O_Å": 2.85, "nearest_O's_metals": "Ga at 1.89 Å (4 O), Zn at 2.14 Å (4 O), In at 2.30 Å (6 O)", "Bader_charge_e": 0.61}]}, "end_over_the_start_eV": {"r²SCAN": 0.47, "HSE06": 0.5, "DD-PBE0": 0.51, "HISS": 0.59, "HSE06, relaxed": 0.49}, "barrier_eV": {"r²SCAN": 0.78, "HSE06": 0.79, "DD-PBE0": 0.81, "HISS": 0.9, "HSE06, relaxed": 0.79}, "barrier's_range_across_methods": {"eV": 0.12, "percent_of_their_mean": 15}, "repeats": [{"method": "r²SCAN in VASP 6.6.1, with its usual PAW potentials (In_d, Ga_d, Zn, O and H), at 600 eV and at the same k-point and structures. Where a filled level lies within 0.5 eV of the conduction edge, the lower of a singlet and a triplet is taken. A charged cell's PBEsol start warns of BRMIX, as it begins from neutral atoms.", "barrier_eV": 0.76}], "zero-point_change_eV": -0.12, "rates": {"100 °C": {"prefactor_THz": 880.0, "log10_of_the_rate_per_second": {"r²SCAN": 4.4, "HSE06": 4.2, "DD-PBE0": 4.0, "HISS": 2.8, "HSE06, relaxed": 4.3}, "range_in_decades": 1.6, "H's_rate_over_D's": 3.7}, "250 °C": {"prefactor_THz": 290.0, "log10_of_the_rate_per_second": {"r²SCAN": 6.9, "HSE06": 6.8, "DD-PBE0": 6.7, "HISS": 5.8, "HSE06, relaxed": 6.9}, "range_in_decades": 1.1, "H's_rate_over_D's": 2.6}, "400 °C": {"prefactor_THz": 160.0, "log10_of_the_rate_per_second": {"r²SCAN": 8.4, "HSE06": 8.3, "DD-PBE0": 8.2, "HISS": 7.5, "HSE06, relaxed": 8.3}, "range_in_decades": 0.9, "H's_rate_over_D's": 2.1}}}, {"hop": "the proton moves to another O", "saddles_on_the_way": 1, "H_moves_Å": [3.47], "film's_change": {"furthest_move": "O by 0.45 Å", "bonds_made": "1 In–O"}, "saddle": {"its_unstable_mode_moves_most": "H", "hydrogen": [{"nearest_O_Å": 1.213, "next_O_Å": 1.21, "between_those_O_Å": 2.34, "nearest_O's_metals": "Ga at 1.85 Å (4 O), Ga at 1.97 Å (5 O)", "Bader_charge_e": 0.58}], "atoms_within_3.5_Å_of_the_moving_H_xyz": "H 0.00 0.00 0.00; O 0.09 1.02 0.65; O -0.11 -0.53 -1.09; Ga -0.89 1.41 -1.01; Zn 1.74 -0.92 -0.36; O 0.64 -2.30 1.01; Ga -0.67 1.02 2.33; In -0.81 -2.52 -0.50; O -2.63 0.78 -1.05; O 2.83 -0.37 1.07; O -2.37 0.37 2.07; O 2.77 0.59 -1.45; O -0.05 2.33 -2.43; O -1.33 3.12 -0.17", "imaginary_wavenumber_cm⁻¹": 922}, "end": {"hydrogen_is": "a hydroxyl", "hydrogen": [{"nearest_O_Å": 0.994, "next_O_Å": 1.85, "between_those_O_Å": 2.84, "nearest_O's_metals": "Ga at 1.89 Å (4 O), Ga at 2.01 Å (5 O)", "Bader_charge_e": 0.6}]}, "end_over_the_start_eV": {"r²SCAN": 0.3, "HSE06": 0.33, "DD-PBE0": 0.33, "HISS": 0.39, "HSE06, relaxed": 0.33}, "barrier_eV": {"r²SCAN": 1.01, "HSE06": 0.99, "DD-PBE0": 1.0, "HISS": 1.03, "HSE06, relaxed": 0.99}, "barrier's_range_across_methods": {"eV": 0.04, "percent_of_their_mean": 4}, "zero-point_change_eV": -0.09, "rates": {"100 °C": {"prefactor_THz": 120.0, "log10_of_the_rate_per_second": {"r²SCAN": 0.5, "HSE06": 0.7, "DD-PBE0": 0.6, "HISS": 0.2, "HSE06, relaxed": 0.7}, "range_in_decades": 0.5, "H's_rate_over_D's": 4.6}, "250 °C": {"prefactor_THz": 41.0, "log10_of_the_rate_per_second": {"r²SCAN": 3.9, "HSE06": 4.0, "DD-PBE0": 4.0, "HISS": 3.7, "HSE06, relaxed": 4.1}, "range_in_decades": 0.4, "H's_rate_over_D's": 2.9}, "400 °C": {"prefactor_THz": 24.0, "log10_of_the_rate_per_second": {"r²SCAN": 5.8, "HSE06": 5.9, "DD-PBE0": 5.9, "HISS": 5.7, "HSE06, relaxed": 5.9}, "range_in_decades": 0.3, "H's_rate_over_D's": 2.4}}}, {"hop": "the proton moves to another O", "saddles_on_the_way": 1, "H_moves_Å": [1.85], "film's_change": {"furthest_move": "In by 0.45 Å", "bonds_made": "1 In–O"}, "saddle": {"its_unstable_mode_moves_most": "H", "hydrogen": [{"nearest_O_Å": 1.166, "next_O_Å": 1.32, "between_those_O_Å": 2.44, "nearest_O's_metals": "Ga at 1.85 Å (4 O), In at 2.14 Å (5 O)", "Bader_charge_e": 0.61}], "atoms_within_3.5_Å_of_the_moving_H_xyz": "H 0.00 0.00 0.00; O -0.13 1.15 -0.10; O -0.03 -1.20 0.56; Ga -1.10 0.99 1.47; Zn 1.24 -1.09 2.08; In 1.79 2.00 0.29; O 2.64 0.21 0.80; O 0.01 0.51 2.85; In 0.91 -2.64 -0.81; O 0.11 -1.54 -2.48; O -2.73 0.22 1.25; O 2.07 1.26 -1.82; Zn 3.03 -0.32 -0.96; Ga -1.42 -0.75 -2.95", "imaginary_wavenumber_cm⁻¹": 914}, "end": {"hydrogen_is": "a hydroxyl", "hydrogen": [{"nearest_O_Å": 0.973, "next_O_Å": 2.36, "between_those_O_Å": 2.78, "nearest_O's_metals": "Ga at 1.95 Å (5 O), In at 2.19 Å (5 O), Zn at 2.44 Å (4 O)", "Bader_charge_e": 0.59}]}, "end_over_the_start_eV": {"r²SCAN": 0.55, "HSE06": 0.56, "DD-PBE0": 0.56, "HISS": 0.59, "HSE06, relaxed": 0.57}, "barrier_eV": {"r²SCAN": 1.04, "HSE06": 1.06, "DD-PBE0": 1.07, "HISS": 1.13, "HSE06, relaxed": 1.07}, "barrier's_range_across_methods": {"eV": 0.09, "percent_of_their_mean": 8}, "zero-point_change_eV": -0.1, "rates": {"100 °C": {"prefactor_THz": 500.0, "log10_of_the_rate_per_second": {"r²SCAN": 0.7, "HSE06": 0.3, "DD-PBE0": 0.2, "HISS": -0.6, "HSE06, relaxed": 0.2}, "range_in_decades": 1.2, "H's_rate_over_D's": 4.6}, "250 °C": {"prefactor_THz": 160.0, "log10_of_the_rate_per_second": {"r²SCAN": 4.2, "HSE06": 3.9, "DD-PBE0": 3.9, "HISS": 3.3, "HSE06, relaxed": 3.9}, "range_in_decades": 0.9, "H's_rate_over_D's": 3.0}, "400 °C": {"prefactor_THz": 89.0, "log10_of_the_rate_per_second": {"r²SCAN": 6.2, "HSE06": 6.0, "DD-PBE0": 5.9, "HISS": 5.5, "HSE06, relaxed": 5.9}, "range_in_decades": 0.7, "H's_rate_over_D's": 2.4}}}]}, {"charge": "−1", "start": {"hydrogen_is": "H on metal", "hydrogen": [{"nearest_O_Å": 2.633, "its_metals": "Ga at 1.61 Å (3 O), In at 2.07 Å (4 O)", "Bader_charge_e": -0.42}]}, "search": "22 relaxations at neighbouring places, 13 NEBs and 18 saddles", "hops": [{"hop": "H moves among the metals", "saddles_on_the_way": 2, "at_the_highest": "a rearrangement on the way", "H_moves_Å": [2.36], "film's_change": {"furthest_move": "O by 1.90 Å", "move_over_0.5_Å": "2 O, 1 In and 1 Zn", "bonds_broken": "4 In–O", "bonds_made": "2 In–O, 1 Ga–O and 1 Zn–O"}, "saddle": {"its_unstable_mode_moves_most": "H", "hydrogen": [{"nearest_O_Å": 2.448, "its_metals": "Zn at 1.64 Å (4 O)", "Bader_charge_e": -0.43}], "atoms_within_3.5_Å_of_the_moving_H_xyz": "H 0.00 0.00 0.00; Zn -1.40 -0.62 0.57; Ga 0.56 -1.36 -1.72; O 1.95 1.14 0.95; O -0.90 -2.12 -0.86; O 0.90 0.35 -2.35; Ga 1.16 -0.05 2.31; O -0.58 -0.68 2.45; O -0.64 2.88 0.50; O -2.94 0.29 -0.54; In 2.46 1.33 -1.49; O 1.90 -1.84 1.85; O 2.12 -2.18 -1.29; Zn 0.96 2.81 1.51; O -1.13 2.20 -2.34", "imaginary_wavenumber_cm⁻¹": 97}, "end": {"hydrogen_is": "H on metal", "hydrogen": [{"nearest_O_Å": 2.358, "its_metals": "Zn at 1.61 Å (4 O), Ga at 1.85 Å (5 O)", "Bader_charge_e": -0.43}]}, "end_over_the_start_eV": {"r²SCAN": 0.54, "HSE06": 0.46, "DD-PBE0": 0.46, "HISS": 0.43, "HSE06, relaxed": 0.44}, "barrier_eV": {"r²SCAN": 0.87, "HSE06": 0.83, "DD-PBE0": 0.83, "HISS": 0.84, "HSE06, relaxed": 0.81}, "barrier's_range_across_methods": {"eV": 0.05, "percent_of_their_mean": 7}, "repeats": [{"method": "r²SCAN in VASP 6.6.1, with its usual PAW potentials (In_d, Ga_d, Zn, O and H), at 600 eV and at the same k-point and structures. Where a filled level lies within 0.5 eV of the conduction edge, the lower of a singlet and a triplet is taken. A charged cell's PBEsol start warns of BRMIX, as it begins from neutral atoms.", "barrier_eV": 0.9}], "zero-point_change_eV": -0.02, "other_saddles_that_slow_it": [{"over_r²SCAN's_highest_eV": {"r²SCAN": 0.0, "HSE06": -0.02, "DD-PBE0": -0.01, "HISS": 0.0}, "imaginary_wavenumber_cm⁻¹": 79, "zero-point_change_eV": -0.01, "prefactor_THz": {"100 °C": 7.8, "250 °C": 7.4, "400 °C": 7.2}}], "rates": {"100 °C": {"prefactor_THz": 25.0, "log10_of_the_rate_per_second": {"HSE06": 1.8, "DD-PBE0": 1.7, "HISS": 1.4, "HSE06, relaxed": 1.9}, "range_in_decades": 0.5, "H's_rate_over_D's": 1.1}, "250 °C": {"prefactor_THz": 23.0, "log10_of_the_rate_per_second": {"HSE06": 4.9, "DD-PBE0": 4.8, "HISS": 4.6, "HSE06, relaxed": 5.0}, "range_in_decades": 0.4, "H's_rate_over_D's": 1.1}, "400 °C": {"prefactor_THz": 22.0, "log10_of_the_rate_per_second": {"HSE06": 6.6, "DD-PBE0": 6.6, "HISS": 6.4, "HSE06, relaxed": 6.7}, "range_in_decades": 0.3, "H's_rate_over_D's": 1.1}}, "notes": ["At the saddle, in r²SCAN, the highest filled level lies over the conduction edge or within 0.3 eV of it, so in a larger cell the band may take its electrons.", "Its rates, and H's over D's (in r²SCAN), count the other saddle given too, while the barrier and the prefactor beside them are those of r²SCAN's highest alone. A height over it is from single points at both saddles, as the search left them, with spin tested only at a narrow gap. Relaxed HSE06 takes HSE06's."]}, {"hop": "from H on metal to a hydroxyl", "saddles_on_the_way": 1, "H_moves_Å": [3.04], "film's_change": {"furthest_move": "O by 0.40 Å"}, "saddle": {"its_unstable_mode_moves_most": "H", "hydrogen": [{"nearest_O_Å": 1.43, "next_O_Å": 2.38, "between_those_O_Å": 2.94, "nearest_O's_metals": "In at 2.09 Å (5 O), In at 2.19 Å (5 O), In at 2.40 Å (4 O)", "its_metals": "Ga at 1.77 Å (3 O), In at 1.93 Å (4 O), In at 2.29 Å (5 O)", "Bader_charge_e": -0.12}], "atoms_within_3.5_Å_of_the_moving_H_xyz": "H 0.00 0.00 0.00; O 0.09 0.85 -1.15; Ga -0.44 -1.53 0.77; In 1.35 1.05 0.87; In -1.90 0.22 -1.27; O -0.89 -1.93 -1.06; O -2.24 1.85 0.24; O 2.76 0.90 -0.67; O 0.93 -2.64 1.19; In 1.78 1.36 -2.45; O 0.81 3.10 0.93; O -1.94 -2.13 1.76; Zn 0.71 -2.57 -2.17", "imaginary_wavenumber_cm⁻¹": 1252}, "end": {"hydrogen_is": "a hydroxyl", "hydrogen": [{"nearest_O_Å": 0.973, "next_O_Å": 2.04, "between_those_O_Å": 2.88, "nearest_O's_metals": "In at 2.13 Å (5 O), In at 2.29 Å (5 O), In at 2.48 Å (4 O)", "Bader_charge_e": 0.57}], "trapped_electrons": {"of_the_highest_filled_level": "Ga with 3 O has 21% (and gains 0.70 e), In with 4 O has 15% (and gains 0.47 e)", "closest_of_those_metals": "Ga–In at 2.68 Å, against 3.35 in the perfect film"}}, "end_over_the_start_eV": {"r²SCAN": -0.5, "HSE06": -0.59, "DD-PBE0": -0.59, "HISS": -0.51, "HSE06, relaxed": -0.6}, "barrier_eV": {"r²SCAN": 1.26, "HSE06": 1.31, "DD-PBE0": 1.33, "HISS": 1.52, "HSE06, relaxed": 1.31}, "barrier's_range_across_methods": {"eV": 0.26, "percent_of_their_mean": 19}, "zero-point_change_eV": -0.07, "rates": {"100 °C": {"prefactor_THz": 310.0, "log10_of_the_rate_per_second": {"r²SCAN": -2.5, "HSE06": -3.2, "DD-PBE0": -3.5, "HISS": -6.0, "HSE06, relaxed": -3.2}, "range_in_decades": 3.5, "H's_rate_over_D's": 3.5}, "250 °C": {"prefactor_THz": 110.0, "log10_of_the_rate_per_second": {"r²SCAN": 1.9, "HSE06": 1.4, "DD-PBE0": 1.2, "HISS": -0.6, "HSE06, relaxed": 1.4}, "range_in_decades": 2.5, "H's_rate_over_D's": 2.1}, "400 °C": {"prefactor_THz": 74.0, "log10_of_the_rate_per_second": {"r²SCAN": 4.4, "HSE06": 4.0, "DD-PBE0": 3.9, "HISS": 2.5, "HSE06, relaxed": 4.0}, "range_in_decades": 2.0, "H's_rate_over_D's": 1.7}}}]}], "note_on_the_runs": "A run of rough relaxations has up to four, with the time of all and the steps of the longest.", "run_times": ["rough r²SCAN relaxations of a search, in our DFT code, 10 runs (163 atoms): 163 to 1,638 s each on 4 vCPUs (AMD EPYC, Intel Xeon).", "rough r²SCAN bands, with their saddles and descents, in our DFT code, 35 runs (163 atoms): 185 to 4,519 s each on 8 vCPUs (AMD EPYC, Intel Xeon).", "rough r²SCAN bands, with their saddles and descents, in our DFT code, 3 runs (163 atoms): 493 to 1,542 s each on 4 vCPUs (AMD EPYC).", "r²SCAN saddle search and single point, in our DFT code, 5 runs (163 atoms): 205 to 307 s each on 8 vCPUs (AMD EPYC, Intel Xeon).", "single points in HSE06, DD-PBE0, HISS, with the search for lower states, in our DFT code, 10 runs (163 atoms): 41 to 110 s each on one H100.", "HSE06 saddle search and single point, in our DFT code, 5 runs (163 atoms): 30 to 39 s each on one H100.", "r²SCAN relaxation and single point, in our DFT code, 5 runs (163 atoms): 163 to 245 s each on 8 vCPUs (AMD EPYC, Intel Xeon).", "HSE06 relaxation and single point, in our DFT code, 5 runs (163 atoms): 25 to 31 s each on one H100.", "the whole cell's rough r²SCAN force constants, by finite differences, in our DFT code, 8 runs (163 atoms): 168 to 211 s each on one H100.", "single points in r²SCAN, HSE06, DD-PBE0, HISS, with the search for lower states, in our DFT code, 3 runs (163 atoms): 45 to 104 s each on one H100."]}